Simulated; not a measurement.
{"formula": "Sr3Ge2As4", "space_group": "P2_1/c", "property": "dielectric response", "method": {"name": "r²SCAN perturbation theory for the field, and r²SCAN+rVV10 finite displacements for the vibrations, at 0 K", "program": "dft", "known_error": "In our tests against measurements, in r²SCAN, electronic permittivities of main-group and closed-shell compounds were typically 4% too high (65 crystals), and static ones under 20 were 4% off (85, mostly measured at room temperature)."}, "notes": ["In our tests on crystals that have gaps under 1.5 eV and no Pb or Bi, the electronic permittivity was up to 40% off.", "The indices and the reflectance, at normal incidence, hold well below the gap and above the vibrations, and the polarisability is by Clausius and Mossotti's relation. A single permittivity is a mean over directions, and the single index and the reflectance follow from the mean electronic permittivity. The principal indices are listed lowest first, and the birefringence is their spread.", "Tensors have x along a and y in the plane of a and b, and a Born tensor is that of the atom at its site's listed position, with a row for each direction of the field. An element's sites are numbered in the structure's order.", "The listed frequencies are harmonic, at Γ and transverse, with each degenerate set given once. Stability away from Γ wasn't calculated."], "caution": "Some of these results are doubtful; see the notes after them.", "structure": {"cell": {"a": 7.623, "b": 18.507, "c": 7.465, "beta": 111.85}, "sites": [["Sr", "4e", 0.2187, 0.1847, 0.0119], ["Sr", "4e", 0.2555, 0.0627, 0.5114], ["Sr", "4e", 0.2604, 0.559, 0.5031], ["Ge", "4e", 0.212, 0.6287, 0.0281], ["Ge", "4e", 0.3135, 0.7401, 0.9149], ["As", "4e", 0.0084, 0.5608, 0.7538], ["As", "4e", 0.0411, 0.686, 0.2204], ["As", "4e", 0.4953, 0.5681, 0.2405], ["As", "4e", 0.4995, 0.6982, 0.7233]], "relaxed_in": "r²SCAN+rVV10", "starting_structure": "a measured one from the Crystallography Open Database"}, "values": {"static_permittivity": 15.9, "electronic_permittivity": 9.73, "ionic_permittivity": 6.2, "refractive_index": 3.12, "principal_refractive_indices": [3.001, 3.082, 3.271], "birefringence": 0.27, "reflectance_below_the_gap": 0.265, "electronic_polarisability_Å3_per_formula_unit": 43.4, "static_permittivity_tensor": [[15.4, 0, -0.2], [0, 15.5, 0], [-0.2, 0, 16.9]], "electronic_permittivity_tensor": [[9.02, 0, -0.18], [0, 9.5, 0], [-0.18, 0, 10.7]], "born_charges_e": [{"site": "Sr1", "mean": 2.45, "tensor": [[3.31, -0.13, 0.08], [0.18, 1.66, -0.18], [0, 0.24, 2.39]]}, {"site": "Sr2", "mean": 2.43, "tensor": [[2.66, -0.17, 0.1], [-0.1, 2.95, -0.04], [0.3, 0.23, 1.68]]}, {"site": "Sr3", "mean": 2.54, "tensor": [[1.82, 0.04, 0.02], [0.22, 3.02, -0.14], [-0.04, -0.15, 2.78]]}, {"site": "Ge1", "mean": 1.98, "tensor": [[1.67, -0.13, 0.55], [-0.32, 2.09, 0.49], [0.15, 0.17, 2.17]]}, {"site": "Ge2", "mean": 1.62, "tensor": [[0.95, -0.27, -0.49], [-0.27, 1.09, -0.3], [-0.09, 0.12, 2.81]]}, {"site": "As1", "mean": -2.96, "tensor": [[-2.52, -0.37, -0.45], [-0.26, -3.12, -0.65], [-0.47, -0.52, -3.25]]}, {"site": "As2", "mean": -2.66, "tensor": [[-2.82, -0.1, 0.34], [-0.21, -2.45, -0.43], [0.16, -0.55, -2.72]]}, {"site": "As3", "mean": -3.0, "tensor": [[-2.86, 0.31, -0.39], [0.27, -3.21, 0.42], [-0.53, 0.56, -2.94]]}, {"site": "As4", "mean": -2.39, "tensor": [[-2.22, 0.41, 0.26], [0.21, -2.04, 0.43], [0.52, 0.22, -2.92]]}], "infrared_active_frequencies_cm-1": [41, 57, 69, 74, 74, 81, 84, 86, 90, 92, 93, 95, 98, 99, 104, 105, 110, 111, 113, 117, 124, 126, 127, 131, 134, 135, 136, 147, 150, 153, 153, 155, 160, 162, 167, 168, 177, 182, 182, 191, 192, 217, 221, 227, 230, 237, 248, 252, 253, 273, 280], "permittivity_that_each_adds": [0.0, 0.0, 0.05, 0.0, 0.14, 0.16, 0.11, 0.0, 0.03, 0.07, 0.01, 0.67, 0.01, 0.01, 0.02, 0.22, 0.03, 0.0, 0.25, 0.0, 0.07, 0.56, 0.07, 0.07, 0.1, 0.0, 0.0, 0.24, 0.5, 0.11, 0.31, 0.04, 0.09, 0.53, 0.0, 0.44, 0.13, 0.03, 0.02, 0.03, 0.0, 0.33, 0.16, 0.04, 0.07, 0.01, 0.14, 0.01, 0.29, 0.02, 0.01], "other_optical_frequencies_cm-1": [39, 54, 63, 67, 67, 71, 79, 82, 85, 86, 87, 89, 92, 93, 94, 97, 100, 102, 103, 104, 107, 113, 122, 124, 126, 132, 134, 136, 139, 140, 143, 147, 151, 155, 157, 159, 170, 170, 171, 172, 180, 184, 191, 193, 217, 225, 226, 235, 240, 247, 254, 256, 273, 281], "highest_polar_longitudinal_frequency_cm-1": 280}, "ground_state": {"method": "r²SCAN+rVV10", "program": "dft", "energy_above_hull_meV_per_atom": 0, "magnetic_order": "none"}, "notes_on_the_results": {"notes": ["The least direct gap is only 1.11 eV in r²SCAN+rVV10, whose gaps are usually too narrow, so the electronic permittivity and the figures that grow with it may be too large. In our tests r²SCAN's ε∞ was 7% above measurement in GaAs, but 29% in Cu₂O, whose band edge has d states.", "Of the 6.20 that the ions add to the mean permittivity, 0.67 comes from the vibration at 95 cm⁻¹ (kinetic energy 61% Sr, 22% As and 17% Ge), 0.56 from that at 126 cm⁻¹ (69% Sr and 25% As) and 0.53 from that at 162 cm⁻¹ (51% As, 38% Sr and 11% Ge). The lowest vibration that adds 0.1 or more is at 74 cm⁻¹ (47% Sr and 45% As), and adds 0.14. The polar vibrations' mean frequency, weighted by what each adds and taken over inverse squares, is 129 cm⁻¹.", "The lowest optical vibration's kinetic energy is 43% As, 29% Sr and 28% Ge, and the highest one's 90% Ge.", "The structure's symmetry forbids piezoelectricity.", "The remaining notes are on the crystal's structure and ground state.", "At its size, the gap in r²SCAN+rVV10 is typically 20 to 40% too narrow, by our tests, and can be under half the real one."]}, "run_times": {"this_property": ["r²SCAN+rVV10 finite-difference Γ-point phonons with their ground state (36 atoms, 24 k-points): 21 min on 16 vCPUs (Intel Xeon).", "r²SCAN DFPT permittivity and Born charges with their ground state (36 atoms, 24 k-points, further k-points of its own for the field's response): 12 min on 16 vCPUs (Intel Xeon).", "Together these used 8.8 vCPU-hours."]}}